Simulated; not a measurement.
{"formula": "CdS2", "space_group": "Pa-3", "property": "refractive index and optical absorption", "method": {"name": "r²SCAN by independent particles, moved to HSE06's gap, without excitons, local fields, phonons or spin–orbit coupling", "program": "dft", "known_error": "In our tests on 54 crystals with direct gaps over 1.2 eV, it missed the refractive index measured below the gap by 3% on average, while Abbe numbers were about a quarter too high, and absorption near the edge was often only half the measured."}, "notes": ["The onsets share the error of HSE06's gap. In our tests on 150 semiconductors to which it gave 1 to 4 eV, HSE06 missed the measured gap by 0.3 eV on average, and was up to about 1 eV too narrow in ionic ones.", "Coordinates of k are in the reciprocal axes of the conventional cell.", "The remaining notes are on the crystal's structure and ground state.", "The gap in r²SCAN is typically 20 to 30% too narrow, by our tests."], "caution": "Some of these results are doubtful; see the notes after them.", "structure": {"cell": {"a": 6.346}, "sites": [["Cd", "4a", 0, 0, 0], ["S", "8c", 0.4054, 0.4054, 0.4054]], "relaxed_in": "r²SCAN", "starting_structure": "a calculated one from the Materials Project"}, "values": {"refractive_index_at_long_wavelengths": 2.52, "electronic_permittivity": 6.33, "refractive_index_at_589_nm": 2.72, "abbe_number": null, "onset_of_direct_absorption_at_1_per_μm_eV": 2.5, "onset_above_band_gap_eV": 0.3, "onset_of_direct_absorption_at_10_per_μm_eV": 2.8, "direct_absorption_at_589_nm_per_μm": 0, "efficiency_of_an_ideal_solar_cell_0.5_μm_thick_by_direct_absorption_percent": 10.8}, "ground_state": {"method": "r²SCAN", "program": "dft", "energy_above_hull_meV_per_atom": 51, "magnetic_order": "none"}, "notes_on_the_results": {"notes": ["Every transition is moved up by 0.61 eV, which makes the least direct gap 2.46 eV, as in HSE06. The band gap in HSE06 is 2.20 eV, and without phonons nothing is absorbed between the two.", "The transition across r²SCAN's least direct gap, at a point near k = (0.27, 0, 0), is weak: its Kane energy 2|p|²/m is 0.02 eV, as a mean over polarisations. The first transition at that point whose mean Kane energy is 1 eV or more lies 2.88 eV higher.", "Up to 9 eV, the mean ε₂, smoothed, has peaks of 9.6 at 5.8 eV, 8.0 at 6.3 eV and 9.7 at 7.1 eV.", "The index rises by 0.3135 from 656 to 486 nm, for an Abbe number of 5.5, which doesn't count, since the crystal absorbs at or near those wavelengths.", "Sunlight (AM1.5G) offers 10.7 mA/cm² above the band gap of 2.20 eV, of which a film 500 nm thick on a mirror, with no reflection at its front, absorbs 6.3 by direct transitions. With only the radiative loss of a perfect absorber with that gap, a film's efficiency would be 10.8%."]}, "run_times": {"this_property": ["HSE06 single point with band energies (12 atoms, 54 k-points, bands at 4 k-points): 23 s on 16 vCPUs (AMD EPYC).", "r²SCAN single point with independent-particle optics, 2 runs (12 atoms, 5×5×5 k-mesh): 10 s (1 k-point for the optics, 21 empty bands) and 68 s (49 empty bands) on 4 vCPUs (AMD EPYC).", "Together these used 11 vCPU-minutes."]}}